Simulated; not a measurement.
{"formula": "KAgPuTeSe2", "space_group": "P2_1/m", "property": "band gap", "method": {"name": "HSE06, without phonons or spin–orbit coupling", "program": "dft", "known_error": "In our tests HSE06 left no gap in two magnets that are measured to have one of about 1 eV or more."}, "notes": ["The calculation keeps the crystal's symmetry, so it could miss a gap that needs orbitals or charges to order, or atoms to pair.", "The remaining notes are on the crystal's structure and ground state.", "A partly filled 5f shell has several states in r²SCAN, and a calculation can end in one that is up to 0.1 eV per atom above the lowest, with another gap and another ranking of the magnetic orders. In our tests, r²SCAN's volumes for metals with moments on plutonium ran from 6% too small to 10% too large.", "The ground state's moments on plutonium are the spins alone, without the orbital moments that spin–orbit coupling brings. The real moments on plutonium, and their order, may be quite different, and in many such metals they vanish.", "DFT can miss strong correlation in the 5f bands of plutonium, so the real states at the Fermi level may be quite different.", "r²SCAN+rVV10 can give a metal moments that are too large, or that the real one lacks, and can choose the wrong order."], "caution": "The crystal's structure or ground state is in some doubt; see the notes after the results.", "values": {"band_gap_eV": 0.0}, "structure": {"cell": {"a": 8.682, "b": 4.238, "c": 9.935, "beta": 105.55}, "sites": [["K", "2e", 0.1941, 0.25, 0.2247], ["Ag", "2e", 0.0794, 0.25, 0.5884], ["Pu", "2e", 0.6746, 0.25, 0.1513], ["Te", "2e", 0.7361, 0.25, 0.4709], ["Se", "2e", 0.1139, 0.25, 0.8648], ["Se", "2e", 0.5499, 0.25, 0.8545]], "relaxed_in": "r²SCAN+rVV10", "starting_structure": "a calculated one from the Open Quantum Materials Database"}, "ground_state": {"method": "r²SCAN+rVV10", "program": "dft", "energy_above_hull_meV_per_atom": 31, "band_gap_eV": 0.0, "band_gap_with_spin_orbit_eV": 0.0, "magnetic_order": "ferromagnetic", "kind_of_order_is_decided_in_this_method": false}, "notes_on_the_results": {"notes": ["Neither spin has a gap at the Fermi level in HSE06.", "The remaining notes are on the crystal's structure and ground state.", "The magnetic order is undecided, since the lowest states are too close to rank with confidence.", "A distortion to a lower symmetry strains the crystal by up to 0.2% and shifts atoms by up to 0.03 Å, which is averaged out in the structure that is given."]}, "run_times": {"this_property": ["HSE06 single point with band energies (12 atoms, 48 k-points, bands at 10 k-points, spin-polarised): 2.0 h on 32 vCPUs (Intel Xeon).", "PBEsol+U single point, 4 runs (12 atoms, 8 k-points, spin-polarised): 23 s to 5.7 min each on 4 vCPUs, summing to 7.7 min.", "PBEsol+U search for the lowest filling of the orbitals (12 atoms, 8 k-points, spin-polarised, light settings): 7.6 min on 4 vCPUs (Intel Xeon).", "HSE06 single point with band energies, with its SCF unconverged, 6 runs (12 atoms, 48 k-points, bands at 10 k-points, spin-polarised): 2.4 to 5.6 min each on 32 vCPUs (AMD EPYC), summing to 22 min.", "Together these used 77 vCPU-hours."]}}